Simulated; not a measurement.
{"formula": "La8RuRh5", "space_group": "I-4", "property": "electric field gradients and quadrupole couplings", "method": {"name": "r²SCAN", "program": "dft", "known_error": "In our tests on 74 crystals, 83 quadrupole couplings of various elements lay typically 10% from the measured ones, and within 25% four times in five, though small ones can be far off."}, "notes": ["The gradients are for atoms at rest. Vzz is the tensor's principal value of largest size. A coupling is the size of eQVzz/h, for the isotope's tabulated quadrupole moment Q (Stone, IAEA, INDC(NDS)-0833, 2021). A site's number counts its element's sites in the structure's order."], "caution": "Some of these results are doubtful; see the notes after them.", "values": {"sites": {"La1": {"Vzz_1e21_V_per_m2": -4.18, "asymmetry": 0.6, "Vzz_axis": "at 74° to its shortest bond (to Ru)", "isotope": "139La", "quadrupole_coupling_size_MHz": 20.8, "highest_NQR_line_MHz": 4.29}, "La2": {"Vzz_1e21_V_per_m2": -4.7, "asymmetry": 0.22, "Vzz_axis": "at 62° to its shortest bond (to Rh)", "isotope": "139La", "quadrupole_coupling_size_MHz": 23.4, "highest_NQR_line_MHz": 4.99}, "Ru": {"Vzz_1e21_V_per_m2": -10.6, "asymmetry": 0.0, "isotope": "101Ru", "quadrupole_coupling_size_MHz": 118, "highest_NQR_line_MHz": 35.5}, "Rh1": {"Vzz_1e21_V_per_m2": -11.9, "asymmetry": 0.0}, "Rh2": {"Vzz_1e21_V_per_m2": -11.0, "asymmetry": 0.08}}}, "structure": {"cell": {"a": 8.95, "c": 9.032}, "sites": [["La", "8g", 0.0517, 0.2993, 0.9295], ["La", "8g", 0.0533, 0.1958, 0.321], ["Ru", "2a", 0, 0, 0], ["Rh", "2c", 0, 0.5, 0.25], ["Rh", "8g", 0.1209, 0.2478, 0.6235]], "relaxed_in": "r²SCAN", "starting_structure": "a calculated one from the Alexandria database"}, "ground_state": {"method": "r²SCAN", "program": "dft", "energy_above_hull_meV_per_atom": 22, "magnetic_order": "none"}, "notes_on_the_results": {"notes": ["At Ru, Rh1 and Rh2, a coarser mesh of k-points may change the gradient by up to a quarter, or by 0.04 × 10²¹ V/m² where it is small."]}, "run_times": {"this_property": ["r²SCAN single point with electric field gradients, 2 runs (14 atoms): 21 s (256 k-points) and 36 s (500 k-points) on 16 vCPUs (AMD EPYC)."]}}